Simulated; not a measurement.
{"formula": "V2CuAl", "space_group": "P2_1/m", "property": "optical response and colour of a metal", "method": {"name": "r²SCAN", "program": "dft", "known_error": "In our tests on 21 metals, its reflectance near 633 nm missed the measured one by 4 percentage points in the median, but by 19 to 28 in copper, TiN and AuAl₂, and in an earlier test by 38 in VN."}, "notes": ["The spectrum is that of independent particles, without local fields or spin–orbit coupling. The free electrons' damping isn't calculated, but taken as 0.1 eV. The transitions between bands are smeared by 0.1 eV, and their lifetimes, which would smooth peaks and dips, are left out.", "A reflectance is a flat surface's at normal incidence, and the colour is that of its mirror reflection in daylight. They and ε are means over polarisations. The film is free-standing and has that mean ε, and the sunlight is AM1.5G. The sphere is far smaller than the wavelength, and a value for a range is a mean over photon energy. The dip is the lowest clear local minimum from 390 to 750 nm, and its place is only rough.", "r²SCAN puts the filled d bands of Cu too high, so any transitions from them begin too low, in a true metal by some tenths of an eV.", "The lowest plasmon is taken as the first energy at which ε₁ rises through zero with an ε₂ under 2, or under 5 if that zero is sharp. The strongest peak of energy loss can lie far higher. Over 8 eV ε₁ often grazes zero, so the plasmon can be many eV wide, and another zero could have counted. Its energy hasn't been tested against measurement."], "values": {"unscreened_plasma_energy_of_free_electrons_eV": 4.33, "least_unscreened_plasma_energy_over_polarisations_eV": 3.01, "polarisation_of_plasmon_and_onset": "in the direction in which the crystal conducts best", "lowest_plasmon_eV": 16.86, "interband_onset_eV": null, "reflectance_percent": {"450 nm": 57, "550 nm": 55, "633 nm": 54, "650 nm": 54}, "permittivity_at_633_nm": {"ε1": 4.9, "ε2": 24}, "dip_in_reflectance": {"wavelength_nm": 630, "reflectance_percent": 54}, "interband_ε2": {"0.5 eV": 58, "0.75 eV": 52, "1 eV": 33, "1.25 eV": 28, "1.5 eV": 32, "2 eV": 24, "3 eV": 23, "5 eV": 8.5}, "colour_CIELAB": {"L*": 79, "a*": -1, "b*": -2, "C*": 2}, "sunlight_absorbed_by_an_opaque_piece_percent": 40, "daylight_through_a_10_nm_film_percent": 17, "width_of_hyperbolic_range_eV": 0.0, "absorption_of_a_small_sphere_in_water_um2_per_um3": {"400 to 700 nm": 10, "700 to 1350 nm": 4.5}, "mean_interband_ε2_from_800_to_2500_nm": 40}, "structure": {"cell": {"a": 3.975, "b": 3.137, "c": 8.455, "beta": 91.35}, "sites": [["V", "2e", 0.0061, 0.25, 0.1186], ["V", "2e", 0.4938, 0.25, 0.8753], ["Cu", "2e", 0.5242, 0.25, 0.3786], ["Al", "2e", 0.9771, 0.25, 0.6299]], "relaxed_in": "r²SCAN", "starting_structure": "a calculated one from the Alexandria database"}, "ground_state": {"method": "r²SCAN", "program": "dft", "energy_above_hull_meV_per_atom": 80, "magnetic_order": "none"}, "notes_on_the_results": {"notes": ["The free electrons' plasma energy is 4.33 eV (5.2 along b, 4.4 at 5° from a and 3.0 nearly perpendicular to the ab plane). The plasmon is given for light polarised in the direction in which the crystal conducts best. That polarisation's ε₁ first rises through zero at 1.26 eV, but with an ε₂ of 22 that is too damped to count as a plasmon. The lowest zero that is sharp, or has little loss, is the plasmon at 16.86 eV.", "For light polarised in the direction in which the crystal conducts best, the ε₂ of the transitions between bands is already over 1 at 0.3 eV, the lowest energy that is looked at, so no onset is given. A clear window, in which it stays under 1 just above the plasmon, is looked for only where the plasmon lies under 5 eV.", "At 633 nm, depending on the polarisation, the reflectance runs from 49 to 57%, a contrast of 8 points.", "The absorption of a small sphere of it in water has no strong, clear peak between 0.5 and 5 eV, but rises to 61 μm² per μm³ by 5 eV. The sphere's plasmon needs ε₁ near −3.5 and a small ε₂.", "From 0.41 eV to 1.41 eV, ε₁ is negative for one polarisation and positive for another, and that is the widest of several such stretches. But to count as hyperbolic it has to be larger in size than ε₂ in both, and no such range is 0.05 eV wide. Within that stretch it comes nearest at 1.12 eV, where ε is −11 + 20i along b and 15 + 30i along c."]}, "run_times": {"this_property": ["r²SCAN single point with independent-particle optics (8 atoms, 576 k-points, 288-point k-mesh for the optics, 104 bands, k·p interpolation between the k-points): 2.1 min on 4 vCPUs (AMD EPYC)."]}}